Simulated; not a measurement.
{"formula": "SrNi4Sn2", "space_group": "I4/mcm", "property": "pair of antisites", "of": {"defect": "Ni and Sn on each other's sites", "charge": 0}, "method": {"name": "r²SCAN supercell, relaxed in a fixed cell", "program": "dft", "known_error": "It wasn't checked against measurement; in our tests larger cells changed it by up to 0.52 eV, and may change it by more where the two atoms aren't neighbours or leave their sites."}, "notes": ["Two nearby atoms of unlike elements, from among Ni, Sn and Sr, were exchanged in a supercell of 56 atoms that repeats every 11.0 Å, and all atoms were relaxed in the fixed cell.", "The values leave out spin–orbit coupling."], "structure": {"cell": {"a": 7.839, "c": 7.718}, "sites": [["Sr", "4a", 0, 0, 0.25], ["Ni", "16l", 0.1345, 0.6345, 0.1615], ["Sn", "8h", 0.3392, 0.8392, 0]], "relaxed_in": "r²SCAN", "starting_structure": "a calculated one from the Materials Project"}, "values": {"energy_to_exchange_two_nearby_atoms_eV": 1.78}, "ground_state": {"method": "r²SCAN", "program": "dft", "energy_above_hull_meV_per_atom": 17, "magnetic_order": "none"}, "notes_on_the_results": {"notes": ["The cheapest pair that stays exchanged is Ni–Sn (2.59 Å), whose exchange takes 1.78 eV.", "The mean distance to the atoms that were nearest to each site goes from 2.57 to 2.74 Å with Sn on Ni's site (4 Ni and 3 Sn, which end at 2.45 to 2.98 Å) and from 2.62 to 2.51 Å with Ni on Sn's site (1 Sn and 7 Ni, which end at 2.44 to 2.69 Å). Those atoms are each site's nearest before the swap, and needn't be so afterwards. The only distance that shortens by 0.4 Å or more, to under 3.6 Å, is Ni–Sn, from 3.56 to 2.91 Å.", "The swap is set against the supercell relaxed without it, which lies 0.05 eV under the undistorted crystal. A learned potential (PET-OMat) gave DFT its first guesses, and found no other low minimum by pushing the atoms around this pair, leaving aside any in which it goes back. Also relaxed: Ni–Sn (2.63 Å), 0.05 eV higher; Ni–Sr (4.41 Å), 3.10 eV higher. Ni–Sr (3.13 Å) doesn't count, since on relaxing one of the two atoms goes back to its own site. A further pair was relaxed only with that potential, which puts Sn–Sr (3.52 Å) higher, though it can misrank them."]}, "run_times": {"this_property": ["The learned potential PET-OMat, relaxations of a supercell with an antisite pair, 2 runs (56 atoms): 69 s (4 defect positions) and 80 s (1 defect position) on 16 vCPUs (AMD EPYC).", "r²SCAN relaxation in a fixed cell, 8 runs (56 atoms, 16 k-points): from 56 s (5 steps) to 4.3 min (20 steps) on 16 vCPUs (AMD EPYC), summing to 16 min.", "r²SCAN single point, 12 runs: from 11 s (14 atoms, 576 k-points) to 12 min (56 atoms, 144 k-points, spin-polarised) on 16 vCPUs (AMD EPYC), summing to 41 min.", "r²SCAN single point (14 atoms, 4×4×4 k-mesh): 10 s on 4 vCPUs (AMD EPYC).", "Together these used 16 vCPU-hours.", "Its runs, timed or not, include those on the perfect crystal."]}}